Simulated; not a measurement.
{"formula": "Y5Sn3", "space_group": "P6_3/mcm", "property": "relaxed structure and ground state", "method": {"name": "r²SCAN+rVV10", "program": "dft", "spin_orbit_shift_from": {"band gap": "r²SCAN+rVV10+SOC", "formation energy": "r²SCAN+rVV10+SOC"}, "in_general": "The crystal is relaxed with density functional theory in a plane-wave PAW code, using r²SCAN+rVV10, with spin. That is r²SCAN, a meta-GGA functional, with the nonlocal rVV10 term for dispersion forces. DFT starts from a learned potential's guess (PET-MAD or PET-OMat) where that lies near the starting structure, and from the starting structure too where the guess goes far. A few collinear magnetic orders are tried wherever a moment survives, and the relaxation keeps the starting symmetry unless such an order lowers it. All this is at 0 K, for perfectly ordered crystals, without zero-point energy, spin–orbit coupling or a Hubbard U."}, "values": {"volume_Å3_per_atom": 28.3, "density_g_per_cm3": 5.87, "formation_energy_eV_per_atom": -0.895, "cohesive_energy_eV_per_atom": 4.91, "band_gap_eV": 0.0, "formation_energy_with_spin_orbit_eV_per_atom": -0.897, "band_gap_with_spin_orbit_eV": 0.0, "magnetic_order": "ferromagnetic", "net_spin_moment_μB_per_formula_unit": 0.25, "largest_atomic_spin_moment_μB": 0.03}, "structure": {"cell": {"a": 8.93, "c": 6.558}, "sites": [["Y", "4d", "1/3", "2/3", 0], ["Y", "6g", 0.2398, 0, 0.25], ["Sn", "6g", 0.6057, 0, 0.25]], "relaxed_in": "r²SCAN+rVV10", "starting_structure": "a measured one from the Crystallography Open Database", "before_relaxation": {"space_group": "P6_3/mcm", "cell": {"a": 8.902, "c": 6.536}, "sites": [["Y", "4d", "1/3", "2/3", 0], ["Y", "6g", 0.25, 0, 0.25], ["Sn", "6g", 0.61, 0, 0.25]]}}, "measured": ["Measured at an unlisted temperature: a = 8.902 Å and c = 6.536 Å (Acta Chemica Scandinavica 18, 2394, 1964; COD 1527516). The relaxed volume is 1.0% larger. In the measured cell, the relaxed fractional coordinates put every atom within 0.10 Å of its measured place."], "notes_on_the_results": {"notes": ["Relaxed Y₅Sn₃: space group P6_3/mcm, 16 atoms in the primitive cell, 28.30 Å³ per atom, 5.87 g/cm³", "Neighbours: Y1 has 6 Sn at 3.20 Å and 8 Y (2 at 3.28 and 6 at 3.84 Å). Y2 has 5 Sn (2 at 3.07, 1 at 3.27 and 2 at 3.56 Å) and 10 Y (2 at 3.71, 4 at 3.84 and 4 at 3.92 Å). Sn has 9 Y at 3.07 to 3.56 Å. The shortest Sn–Sn distance is 3.78 Å.", "Formation energy: −0.895 eV per atom, from hcp Y (space group P6_3/mmc, ferromagnetic in r²SCAN+rVV10, unlike the real metal; the moments lower it by about 40 meV per atom) and grey Sn (space group Fd-3m).", "Magnetism: undecided, since the lowest states are too close to rank with confidence. The results here are for one of them, which is ferromagnetic, with a net moment of 0.25 μB per formula unit (μ₀M = 0.013 T). The moments within atomic spheres, whose radii are about 0.4 of each atom's shortest bond and so grow with it, are Y1 0.03 μB. DFT often gives a metal weak moments that the real one lacks, so these may not be real.", "No state is clearly lower than this one, of those found from eight collinear starts. On the structure relaxed from parallel spins, rougher runs with fewer k-points give the states these energies in meV per Y: parallel, −1.0; no moments, 0. With the full k-points, and relaxed only where that promised a gain, the best other state lies 0.1 meV per Y higher. One rougher run, whose opposed spins are slight within the atomic spheres, ended 0.5 meV per Y above parallel spins, and isn't counted among the other states.", "Band gap (r²SCAN+rVV10): none, so it is a metal. The density of states at the Fermi level, averaged over about 0.1 eV, is 0.51 per eV per atom. Its spin polarisation is 0%.", "In r²SCAN+rVV10 it is a metal with spin–orbit coupling and without it. The density of states isn't corrected, since the ground state and the runs with and without the coupling don't all have the same net moment, which may or may not be the coupling's doing.", "Spin moments in μB with the coupling (and without it, on the same k-mesh), started from the ground state's own along c: net 0.57 (0.56) per formula unit. Orbital moments aren't counted.", "In r²SCAN+rVV10 the coupling lowers the formation energy by 0.002 eV per atom, to −0.897."]}, "run_times": {"this_calculation": ["r²SCAN+rVV10 single point, 2 runs (16 atoms): 10 s (96 k-points, light settings) and 27 s (36 k-points, spin-polarised) on 4 vCPUs (AMD EPYC).", "r²SCAN+rVV10 single point, 10 runs: from 9 s (16 atoms, 96 k-points, spin-polarised, light settings) to 3.2 min (32 atoms, 48 k-points, spin-polarised, light settings) on 16 vCPUs, summing to 8.2 min.", "r²SCAN+rVV10 relaxation (16 atoms, 150 k-points, 5 steps): 12 s on 16 vCPUs (AMD EPYC).", "r²SCAN+rVV10 single point with band energies (16 atoms, 288 k-points, bands at 68 k-points, spin-polarised): 97 s on 16 vCPUs (AMD EPYC).", "r²SCAN+rVV10 single point with density of states (16 atoms, 80 k-points, 640-point k-mesh for the density of states, spin-polarised): 22 s on 16 vCPUs (Intel Xeon).", "r²SCAN+rVV10+SOC single point with density of states (16 atoms, 80 k-points, 640-point k-mesh for the density of states): 3.8 min on 16 vCPUs (AMD EPYC).", "Together these used 3.8 vCPU-hours."]}}